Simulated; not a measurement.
{"formula": "MnAuSe2", "space_group": "R-3m", "property": "orbital make-up of the electronic states", "method": {"name": "r²SCAN, with Löwdin's projections of the states", "program": "our DFT code", "known_error": "In our tests on 61 crystals, our DFT code and VASP agreed within 0.05 eV on a centre and 1 point on a share nine times in ten, but another choice of orbitals often changes a share by 10 to 60% of itself, and typically moves a centre by 0.1 eV, or by 0.3 for an early metal's d and 0.7 for a metal's p."}, "notes": ["Our DFT code projects the states on free atoms' orbitals, made orthogonal by Löwdin's method, and our own script averages over energy, so counts and shares are approximate.", "A shell's centre is the mean energy of the middle 80% of its filled states, over all its element's atoms, and its marks are the means around their 10% and 90% points. Its count includes its share of the bonds, so a formally empty shell has one too.", "Energies are from the Fermi level, and states are counted down to −12 eV, or −17 for Se 4p. A shell may have gaps between its marks, so its centre is a mean and needn't be a level. Weight in a distant band can pull a mark far out, and the centre too.", "Densities of states are of both spins, and are converged to about 5%, except beside narrow peaks and in dips. Those at the Fermi level are averaged over about 0.1 eV, so beside a steep edge they take in its tail.", "The rest of the states lies in shells that aren't named, such as most elements' outer s, or in no orbital, as between the atoms. Most metals' empty p shells aren't projected on, so their neighbours' counts and shares take in part of that weight.", "These states are calculated without spin–orbit coupling, which would split Au 5d and Se 4p.", "The remaining notes are on the crystal's structure and ground state.", "Without a U, r²SCAN can turn an insulating sulfide or selenide with moments into a metal, as r²SCAN did GaV₄S₈ in our tests, though most such metals had no gap in HSE06 either.", "r²SCAN can give a metal moments that are too large, or that the real one lacks, and can choose the wrong order."], "caution": "The crystal's structure or ground state is in some doubt; see the notes after the results.", "values": {"filled_shells": {"Mn 3d": {"electrons_per_atom": 5.3, "centre_eV": -3.41, "lower_mark_eV": -4.8, "upper_mark_eV": -1.6}, "Au 5d": {"electrons_per_atom": 9.6, "centre_eV": -3.11, "lower_mark_eV": -4.8, "upper_mark_eV": -1.9}, "Se 4p": {"electrons_per_atom": 4.7, "centre_eV": -3.34, "lower_mark_eV": -5.8, "upper_mark_eV": -1.0}}, "states_at_the_fermi_level_per_eV_per_atom": 0.27, "mean_states_per_eV_per_atom_in_ranges_from_the_fermi_level": {"−1.5 to 0 eV": 0.45, "−0.3 to 0 eV": 0.42, "0 to 0.3 eV": 0.21, "0 to 1.5 eV": 0.25}, "shares_at_the_fermi_level_percent": {"Se 4p": 59, "Mn 3d": 26, "Au 5d": 6, "the rest": 9}, "states_at_the_fermi_level_per_eV_per_atom_of_its_element": {"Mn 3d": 0.28, "Au 5d": 0.069, "Se 4p": 0.32}}, "structure": {"cell": {"a": 3.77, "c": 22.693}, "sites": [["Mn", "3a", 0, 0, 0], ["Au", "3b", 0, 0, 0.5], ["Se", "6c", 0, 0, 0.3939]], "relaxed_in": "r²SCAN", "starting_structure": "a calculated one from the Open Quantum Materials Database"}, "ground_state": {"method": "r²SCAN", "program": "our DFT code", "energy_above_hull_meV_per_atom": 54, "magnetic_order": "antiferromagnetic"}, "notes_on_the_results": {"notes": ["Within 1.5 eV of the Fermi level the density of states, per eV and atom and averaged over about 0.1 eV, is highest (1.23) at −1.45 eV. Within 1.5 eV of the Fermi level it is lowest (0.077) at +1.10 eV.", "The remaining notes are on the crystal's structure and ground state.", "The Mn ions lie on a symmetry axis and, by a rough count from the net moment, may have their d level partly filled, and no run started from a Jahn–Teller distortion that alternates from ion to ion. So r²SCAN could have missed a gap that needs such a distortion, or an order of the orbitals or charges."]}, "run_times": {"this_property": ["Our DFT code, r²SCAN single point with density of states (8 atoms, 11×11×11 k-mesh, 20×20×20 k-mesh for the density of states, spin-polarised): 56 s on 16 vCPUs (AMD EPYC)."]}}